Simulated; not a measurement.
{"formula": "NiPt2Te6", "space_group": "C2/m", "property": "orbital make-up of the electronic states", "method": {"name": "r²SCAN+rVV10, with Löwdin's projections of the states", "program": "our DFT code", "known_error": "In our tests on 61 crystals, our DFT code and VASP agreed within 0.05 eV on a centre and 1 point on a share nine times in ten, but another choice of orbitals often changes a share by 10 to 60% of itself, and typically moves a centre by 0.1 eV, or by 0.3 for an early metal's d and 0.7 for a metal's p."}, "notes": ["Our DFT code projects the states on free atoms' orbitals, made orthogonal by Löwdin's method, and our own script averages over energy, so counts and shares are approximate.", "A shell's centre is the mean energy of the middle 80% of its filled states, over all its element's atoms, and its marks are the means around their 10% and 90% points. Its count includes its share of the bonds, so a formally empty shell has one too.", "Energies are from the Fermi level, and states are counted down to −12 eV, or −17 for Te 5s and Te 5p. A shell may have gaps between its marks, so its centre is a mean and needn't be a level. Weight in a distant band can pull a mark far out, and the centre too.", "Densities of states are of both spins, and are converged to about 5%, except beside narrow peaks and in dips. Those at the Fermi level are averaged over about 0.1 eV, so beside a steep edge they take in its tail.", "The rest of the states lies in shells that aren't named, such as most elements' outer s, or in no orbital, as between the atoms. Most metals' empty p shells aren't projected on, so their neighbours' counts and shares take in part of that weight.", "These states are calculated without spin–orbit coupling, which would split Pt 5d and Te 5p."], "values": {"filled_shells": {"Ni 3d": {"electrons_per_atom": 8.8, "centre_eV": -2.69, "lower_mark_eV": -4.1, "upper_mark_eV": -1.7}, "Pt 5d": {"electrons_per_atom": 8.8, "centre_eV": -4.29, "lower_mark_eV": -5.9, "upper_mark_eV": -2.4}, "Te 5s": {"electrons_per_atom": 1.9, "centre_eV": -11.78, "lower_mark_eV": -13.1, "upper_mark_eV": -7.2}, "Te 5p": {"electrons_per_atom": 4.2, "centre_eV": -3.5, "lower_mark_eV": -6.1, "upper_mark_eV": -0.9}}, "states_at_the_fermi_level_per_eV_per_atom": 0.32, "mean_states_per_eV_per_atom_in_ranges_from_the_fermi_level": {"−1.5 to 0 eV": 0.45, "−0.3 to 0 eV": 0.32, "0 to 0.3 eV": 0.41, "0 to 1.5 eV": 0.59}, "shares_at_the_fermi_level_percent": {"Te 5p": 68, "Ni 3d": 13, "Pt 5d": 12, "Te 5s": 2, "the rest": 5}, "states_at_the_fermi_level_per_eV_per_atom_of_its_element": {"Ni 3d": 0.37, "Pt 5d": 0.17, "Te 5s": 0.01, "Te 5p": 0.32}}, "structure": {"cell": {"a": 11.97, "b": 3.912, "c": 10.789, "beta": 112.31}, "sites": [["Ni", "2a", 0, 0, 0], ["Pt", "4i", 0.3364, 0, 0.6692], ["Te", "4i", 0.0001, 0, 0.7604], ["Te", "4i", 0.3285, 0, 0.4168], ["Te", "4i", 0.3484, 0, 0.9218]], "relaxed_in": "r²SCAN+rVV10", "starting_structure": "a calculated one from the Alexandria database"}, "ground_state": {"method": "r²SCAN+rVV10", "program": "our DFT code", "energy_above_hull_meV_per_atom": 35, "magnetic_order": "none"}, "notes_on_the_results": {"notes": ["Within 1.5 eV of the Fermi level the density of states, per eV and atom and averaged over about 0.1 eV, is highest (0.84) at the lower end of that range. Within 1.5 eV of the Fermi level it is lowest (0.31) at −0.05 eV.", "The remaining notes are on the crystal's structure and ground state.", "Spin–orbit coupling takes the ground state's density of states at the Fermi level from 0.32 to 0.39 per eV per atom."]}, "run_times": {"this_property": ["Our DFT code, r²SCAN+rVV10 single point with density of states (9 atoms, 10×10×10 k-mesh, 18×18×18 k-mesh for the density of states): 2.2 min on 16 vCPUs (AMD EPYC)."]}}